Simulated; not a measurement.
{"formula": "C14H4N4F6", "space_group": "P-1", "property": "band gap", "method": {"name": "HSE06, without phonons or spin–orbit coupling, but for the values that name the coupling", "program": "dft", "known_error": ""}, "notes": ["Coordinates of k are in the reciprocal axes of the conventional cell."], "structure": {"cell": {"a": 4.58, "b": 8.364, "c": 8.471, "alpha": 105.83, "beta": 103.53, "gamma": 99.4}, "sites": [["C", "2i", 0.0067, 0.2089, 0.4612], ["C", "2i", 0.0465, 0.0425, 0.4462], ["C", "2i", 0.1358, 0.7121, 0.4146], ["C", "2i", 0.1848, 0.9643, 0.3231], ["C", "2i", 0.2301, 0.7963, 0.3115], ["C", "2i", 0.2243, 0.2032, 0.2463], ["C", "2i", 0.3252, 0.3037, 0.1351], ["H", "2i", 0.1627, 0.5835, 0.4047], ["H", "2i", 0.3387, 0.7381, 0.2174], ["N", "2i", 0.1013, 0.2902, 0.3592], ["N", "2i", 0.2737, 0.0473, 0.2204], ["F", "2i", 0.0922, 0.3628, 0.0609], ["F", "2i", 0.4224, 0.2114, 0.012], ["F", "2i", 0.4428, 0.5573, 0.7678]], "relaxed_in": "r²SCAN+rVV10", "starting_structure": "a measured one from the Crystallography Open Database"}, "values": {"band_gap_eV": 3.38, "gap_type": "indirect, but nearly direct", "valence_top_at": "zone-boundary point k = (0.5, 0, −0.5)", "conduction_bottom_at": "zone-boundary point k = (−0.5, 0.5, 0.5)", "least_direct_gap_eV": 3.4, "least_direct_gap_at": "zone-boundary point k = (0.5, 0, −0.5)", "band_gap_with_spin_orbit_eV": 3.38}, "ground_state": {"method": "r²SCAN+rVV10", "program": "dft", "energy_above_hull_meV_per_atom": 226, "band_gap_eV": 2.28, "magnetic_order": "none"}, "notes_on_the_results": {"notes": ["Spin–orbit coupling doesn't change the gap in r²SCAN on this structure, and so is taken not to change HSE06's."]}, "run_times": {"this_property": ["HSE06 single point with band energies (28 atoms, 40 k-points, bands at 5 k-points): 26 s on 16 vCPUs (AMD EPYC).", "r²SCAN single point (28 atoms, 36 k-points): 14 s on 4 vCPUs (AMD EPYC).", "r²SCAN single point (28 atoms, 160 k-points): 14 s on 16 vCPUs (AMD EPYC).", "r²SCAN single point with band energies, 2 runs (28 atoms, 36 k-points): 8 s (bands at 68 k-points) and 9 s (bands at 130 k-points) on 16 vCPUs (AMD EPYC).", "r²SCAN+SOC single point with band energies (28 atoms, 36 k-points, with a search for the band edges over many further k-points): 16 s on 16 vCPUs (AMD EPYC).", "Together these used 20 vCPU-minutes.", "Of these, the runs added for a study of the band edges with spin–orbit coupling (methods run: r²SCAN, r²SCAN+SOC) used 13 vCPU-minutes.", "A calculation may also rest on runs that weren't added for it."]}}